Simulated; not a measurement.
{"formula": "Mg3WO6", "space_group": "R-3", "property": "orbital make-up of the electronic states", "method": {"name": "r²SCAN, with Löwdin's projections of the states", "program": "our DFT code", "known_error": "In our tests on 61 crystals, our DFT code and VASP agreed within 0.05 eV on a centre and 1 point on a share nine times in ten, but another choice of orbitals often changes a share by 10 to 60% of itself, and typically moves a centre by 0.1 eV, or by 0.3 for an early metal's d and 0.7 for a metal's p."}, "notes": ["Our DFT code projects the states on free atoms' orbitals, made orthogonal by Löwdin's method, and our own script averages over energy, so counts and shares are approximate.", "A shell's centre is the mean energy of the middle 80% of its filled states, over all its element's atoms, and its marks are the means around their 10% and 90% points. Its count includes its share of the bonds, so a formally empty shell has one too.", "What a shell has below the lowest energy that is counted, as in the 2s bands of N, O and F, is left out, so its count can be short.", "Energies are from the valence-band top, and states are counted down to −12 eV. A shell may have gaps between its marks, so its centre is a mean and needn't be a level. Weight in a distant band can pull a mark far out, and the centre too.", "The shares of the highest filled and the lowest empty state are means over any states that are degenerate with them. Those within 0.3 eV can differ, since a flatter band nearby can outweigh that state.", "The rest of the states lies in shells that aren't named, such as most elements' outer s, or in no orbital, as between the atoms. Most metals' empty p shells aren't projected on, so their neighbours' counts and shares take in part of that weight.", "These states are calculated without spin–orbit coupling, which would split W 5d.", "The remaining notes are on the crystal's structure and ground state.", "In a wide-gap oxide of Ti, V, Nb, Ta, Mo or W, the gap in r²SCAN is typically 0 to 15% below the measured edge of absorption, by our tests.", "With spin–orbit coupling a gap in r²SCAN is usually too narrow, so it needn't be nearer the real one than the gap without."], "structure": {"cell": {"a": 8.62, "c": 10.154}, "sites": [["Mg", "18f", 0.0423, 0.2698, 0.2075], ["W", "3a", 0, 0, 0], ["W", "3b", 0, 0, 0.5], ["O", "18f", 0.0211, 0.1862, 0.8859], ["O", "18f", 0.0248, 0.1978, 0.3974]], "relaxed_in": "r²SCAN", "starting_structure": "a calculated one from the Alexandria database"}, "values": {"filled_shells": {"W 5d": {"electrons_per_atom": 3.0, "centre_eV": -4.34, "lower_mark_eV": -5.1, "upper_mark_eV": -2.8}, "O 2p": {"electrons_per_atom": 5.2, "centre_eV": -2.1, "lower_mark_eV": -4.6, "upper_mark_eV": -0.4}}, "shares_within_0.3_eV_of_the_valence_band_top_percent": {"O 2p": 98, "the rest": 2}, "shares_within_0.3_eV_of_the_conduction_band_bottom_percent": {"W 5d": 64, "O 2p": 27, "the rest": 9}, "shares_of_the_highest_filled_state_percent": {"O 2p": 99, "the rest": 1}, "shares_of_the_lowest_empty_state_percent": {"W 5d": 66, "O 2p": 23, "the rest": 11}}, "ground_state": {"method": "r²SCAN", "program": "our DFT code", "energy_above_hull_meV_per_atom": 33, "magnetic_order": "none"}, "run_times": {"this_property": ["Our DFT code, r²SCAN single point with density of states (20 atoms, 4×4×4 k-mesh, 9×9×9 k-mesh for the density of states): 22 s on 16 vCPUs (Intel Xeon)."]}}